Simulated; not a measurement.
{"formula": "AgTaWO6", "space_group": "R3", "property": "spin–orbit splittings at the band edges", "method": {"name": "r²SCAN with spin–orbit coupling", "program": "dft", "known_error": "In our tests on 11 semiconductors with no atom heavier than tellurium, r²SCAN's split-off energies were typically 5% under the measured ones (in Carrier and Wei, arXiv:cond-mat/0403409), while its gaps are usually too narrow, and its spin splittings have had only one test against measurement (Sakano et al., arXiv:1205.3005)."}, "notes": ["The bands, and so the gap, were made self-consistent with spin–orbit coupling, with no atom moved.", "Coordinates of k are in the reciprocal axes of the conventional cell.", "The remaining notes are on the crystal's structure and ground state.", "r²SCAN puts Cu's and Ag's filled d levels too high, so such a compound's gap is typically 0.8 to 1.5 eV too narrow, and can close.", "With spin–orbit coupling a gap in r²SCAN is usually too narrow, so it needn't be nearer the real one than the gap without."], "structure": {"cell": {"a": 5.444, "c": 13.562}, "sites": [["Ag", "3a", 0, 0, 0], ["Ta", "3a", 0, 0, 0.2574], ["W", "3a", 0, 0, 0.7561], ["O", "9b", 0.0035, 0.462, 0.4923], ["O", "9b", 0.1174, 0.777, 0.329]], "relaxed_in": "r²SCAN", "starting_structure": "a calculated one, made by putting other elements into a structure from the Materials Project or the Crystallography Open Database and relaxing it with the learned potential PET-OMat"}, "values": {"r²SCAN_gap_without_the_coupling_eV": 2.13, "r²SCAN_gap_with_the_coupling_eV": 1.95, "valence_top_at": "near k = (0.5, 0, 0.06)", "conduction_bottom_at": "near k = (0.06, −0.05, 0.06)", "valence_spin_splitting_meV": 25, "conduction_split_off_energy_eV": 0.48, "conduction_spin_splitting_meV": 32, "conduction_spin_splitting_coefficient_α_eV_Å": 0.34}, "ground_state": {"method": "r²SCAN", "program": "dft", "energy_above_hull_meV_per_atom": 26, "magnetic_order": "none"}, "notes_on_the_results": {"notes": ["Without the coupling, the conduction edge at Γ has three levels within 216 meV. With it, the second pair of levels there lies 52 meV higher than the first, and the third 544 meV higher. That fits one threefold level which the crystal field has split, with a split-off energy of 479 meV, though the levels' orbitals weren't examined.", "Without the coupling, the valence edge isn't a threefold level that lies clear of the other bands, so it gets no split-off energy.", "Spins at the valence edge: the band's two branches lie 25 meV apart. The edge is a valley away from the k-points at which time reversal makes them meet, so it has no linear coefficient. Of such points the band comes nearest to the edge at the zone-boundary point k = (0.5, 0, 0.5), 15 meV lower, near which its branches part by 2αk, with α of 0.12 eV Å along [1 2 −1] and under 0.05 across it.", "Spins at the conduction edge: the band's two branches lie 32 meV apart. The edge lies 0.076 Å⁻¹ from Γ, where time reversal makes them meet, and 5.4 meV lower than the band there. Near Γ they part by 2αk, with a linear coefficient α of 0.34 eV Å along [0 0 1] and next to nothing across it. The edge's offset is partly in a direction with less splitting, and parts the levels only as 0.029 Å⁻¹ would at the largest α. The spins keep mostly to one axis, along [0 0 1]. Their component along it makes up 100% of their squared length, with each direction of k weighted by its splitting squared. Rashba's pattern makes up 0% of the spins' squared length, with the same weights."]}, "run_times": {"this_property": ["r²SCAN+SOC single point with band energies (9 atoms, 98 k-points, with a search for the band edges over many further k-points): 25 s on 16 vCPUs (AMD EPYC)."]}}